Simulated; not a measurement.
{"formula": "Rb2LaPaTe4", "space_group": "P2/m", "property": "Bader charges", "method": {"name": "r²SCAN+rVV10, with Bader's analysis of the density", "program": "our DFT code", "known_error": "In our tests on over 100 crystals, our DFT code's and VASP's mean charges of an element differed by 0.01 e in the median, and by about 0.3 e at most, in perchlorates, where our DFT code's match a calculation with all the electrons."}, "notes": ["A Bader charge is not an oxidation state: in a salt it's usually smaller, and in an alloy it also counts how the atoms share the space.", "Our own script averages the atoms' charges, and gives any maximum of the density on a bond between two like atoms of a non-metal or metalloid to those atoms.", "Electrons between the atoms, as in an electride, count as an atom's unless the density has a maximum there.", "The values leave out spin–orbit coupling.", "The remaining notes are on the crystal's structure and ground state.", "Few compounds of Pa have been made, so a missing competing phase is likelier than usual.", "A partly filled 5f shell has several states in r²SCAN, and a calculation can end in one that is up to 0.1 eV per atom above the lowest, with another gap and another ranking of the magnetic orders. In our tests, r²SCAN's volumes for metals with moments on uranium, plutonium or americium ran from 6% too small to 15% too large.", "The ground state's moments on protactinium are the spins alone, without the orbital moments that spin–orbit coupling brings. The real moments on protactinium, and their order, may be quite different, and in many such metals they vanish.", "DFT can miss strong correlation in the 5f bands of protactinium, so the real states at the Fermi level may be quite different.", "r²SCAN+rVV10 can give a metal moments that are too large, or that the real one lacks, and can choose the wrong order."], "caution": "The crystal's structure or ground state is in some doubt; see the notes after the results.", "structure": {"cell": {"a": 8.056, "b": 4.569, "c": 8.885, "beta": 107.02}, "sites": [["Rb", "1a", 0, 0, 0], ["Rb", "1e", 0.5, 0.5, 0], ["La", "1f", 0, 0.5, 0.5], ["Pa", "1g", 0.5, 0, 0.5], ["Te", "2m", 0.244, 0, 0.7108], ["Te", "2n", 0.2686, 0.5, 0.2909]], "relaxed_in": "r²SCAN+rVV10", "starting_structure": "a calculated one from the Alexandria database"}, "values": {"mean_charges_e": {"Rb": 0.77, "La": 1.71, "Pa": 1.8, "Te": -1.27}, "mean_basin_volumes_Å3": {"Rb": 29.8, "La": 24.0, "Pa": 25.2, "Te": 51.0}}, "ground_state": {"method": "r²SCAN+rVV10", "program": "our DFT code", "energy_above_hull_meV_per_atom": 21, "magnetic_order": "antiferromagnetic", "kind_of_order_is_decided_in_this_method": false}, "notes_on_the_results": {"notes": ["The remaining notes are on the crystal's structure and ground state.", "The magnetic order is undecided, since the lowest states are too close to rank with confidence.", "Spin–orbit coupling takes the ground state's density of states at the Fermi level from 0.28 to 0.63 per eV per atom. So large a change may come from a sharp peak, and is then unreliable."]}, "run_times": {"this_property": ["Our DFT code, r²SCAN+rVV10 single point with Bader charges (16 atoms, 144 k-points, spin-polarised): 8.7 min on 16 vCPUs (Intel Xeon)."]}}